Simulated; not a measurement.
{"formula": "Mg2SnSiP4", "space_group": "I-4", "property": "point defect", "of": {"defect": "Li on Mg's site", "site": ["Mg", "2c", 0, 0.5, 0.25]}, "method": {"name": "HSE06 supercell at one k-point, with the atoms held where r²SCAN left them after a search in PBEsol, and corrected for its size", "program": "VASP 6.6.1, with our DFT code for the band gap and the permittivities, and pydefect 0.10.1 for the correction", "known_error": "Only two deep acceptors' levels were checked, which were 0.06 and 0.13 eV deeper than measured; it binds localised holes less deeply than our study in r²SCAN, by up to 2 eV in the widest gaps."}, "notes": ["VASP then ran HSE06 on three of the defect's structures and on the perfect cell, with the atoms held. Those are the states that were stable in r²SCAN or might become so, and the hybrid hasn't tested any other charge. The valence-band top is the perfect cell's highest level, moved by r²SCAN's step from its k-point to the true top, and the gap of 2.3 eV is HSE06's by our DFT code. These values leave out spin–orbit coupling, which hardly changes the ground state's gap.", "Only the nearest neighbours are listed, so longer bonds may be left out.", "The remaining notes are on the crystal's structure and ground state.", "The gap in r²SCAN is typically 20 to 30% too narrow, by our tests."], "caution": "Some of these results are doubtful; see the notes after them.", "values": {"host_band_gap_eV": 2.34, "stable_charges": [0, -1], "further_charges_may_be_stable": true, "transition_levels": [{"charges": "0/-1", "above_valence_band_eV": null, "below_conduction_band_eV": null}]}, "structure": {"cell": {"a": 5.8, "c": 10.888}, "sites": [["Mg", "2a", 0, 0, 0], ["Mg", "2c", 0, 0.5, 0.25], ["Sn", "2b", 0, 0, 0.5], ["Si", "2d", 0, 0.5, 0.75], ["P", "8g", 0.2287, 0.273, 0.8661]], "relaxed_in": "r²SCAN", "starting_structure": "a calculated one from the Open Quantum Materials Database"}, "ground_state": {"method": "r²SCAN", "program": "our DFT code", "energy_above_hull_meV_per_atom": 4, "magnetic_order": "none"}, "notes_on_the_results": {"notes": ["Charges from +3 to −1 were calculated, in a supercell of 48 atoms whose images lie 10.7 Å apart. There, at one mean-value k-point, away from Γ, VASP relaxed 15 defect structures with PBEsol, and then, with r²SCAN, the best at each charge that the defect held. A relaxation stops, often at its first step in the second functional, once it is predicted to gain under 4 meV more in the first or 8 meV in the second, and that gain is counted. One that runs out of steps may have up to 50 meV left. The size correction (after Kumagai and Oba) uses a static permittivity of 10.3 to 10.9 by axis. Of two sites it is on the one that is lowest at a charge of −1, by 0.08 eV in PBEsol. Its other charges were started only there, and on another site its levels may differ.", "A carrier is widely spread in the hybrid. In so small a cell its exchange with itself and the size correction then make its level too deep, so that isn't settled. In our tests such acceptors came out 0.15 to 0.35 eV deeper than measured.", "As the Fermi level rises through the gap, the defect's charge goes from 0 to −1. (0/−1) isn't settled, and came out 0.40 eV above the valence-band top and 1.94 eV below the conduction-band bottom. No positive state was found to be stable in the gap (but no starting structure put a second hole into the first one's distortion).", "Counting from the valence-band top, the study from r²SCAN's energies, in the same gap, has (0/−1) at 0.51 eV. That study's energy at a charge of 0 isn't plain r²SCAN's, whose self-interaction tends to spread a carrier. The trapped hole's energy is taken from its orbital, as calculated in the same structure without that carrier.", "At a charge of −1, it has 4 P at 2.50 Å, where Mg had 4 P at 2.57 Å. At a charge of 0, with one unpaired electron and 44% of the atoms' spin on one P, it has 4 P at 2.46 to 2.72 Å, where Mg had 4 P at 2.57 Å.", "At a charge of 0 a carrier has a wide orbital, which in so small a cell gains up to 0.12 eV too much by exchange with itself, so it may be bound that much less. With self-interaction taken out, the study in r²SCAN traps a hole 0.51 eV from the valence-band top, at a charge of 0. Methods can differ by half an eV or more on such a carrier, even on one structure."]}, "run_times": {"this_property": ["Our DFT code, r²SCAN single point (8 atoms, 4×4×4 k-mesh): 6 s on 4 vCPUs (AMD EPYC).", "Our DFT code, HSE06 single point with band energies (8 atoms, 4×4×4 k-mesh, bands at 2 k-points): 41 s on 16 vCPUs (AMD EPYC).", "Our DFT code, r²SCAN single point with band energies (8 atoms, 5×5×5 k-mesh, bands at 4 k-points): 9 s on 4 vCPUs (AMD EPYC).", "Our DFT code, r²SCAN DFPT Γ-point phonons, permittivity and Born charges with their ground state (8 atoms, 75 k-points, further k-points of its own for the field's response): 23 s on 16 vCPUs (AMD EPYC).", "pydefect, finite-size charge corrections, 20 runs: 2 to 4 s each on 4 vCPUs (AMD EPYC), summing to 45 s.", "Its runs, timed or not, include those on the perfect crystal, and the semilocal search for the defect's structures."]}}